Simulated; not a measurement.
{"formula": "SrCaCoN2", "space_group": "C2/m", "property": "lattice thermal conductivity", "of": {"temperature_K": 600}, "method": {"name": "the phonons' Boltzmann equation with three-phonon, four-phonon and isotope scattering but none by spins, and wave-like tunnelling between branches, on forces from r²SCAN", "program": "The DFT code, phono3py 4.13 and FourPhonon 1.3, with our own scripts for the force constants", "known_error": "In our tests near 300 K, some in PBEsol, crystals that were too anharmonic for this method or had imaginary modes came out at 0.3 to 4 times the measured value."}, "notes": ["Sr and Ca are ordered here on sites with like surroundings, over which a real sample may mix them at random. The conductivity is the ordered model's. Scattering by disorder is left out, so the disordered alloy's may be several times lower, above all where it mixes unlike masses.", "The forces are those of the antiferromagnetic state that was calculated, at 0 K. Heat that the spins carry is left out, and so is their scattering of phonons. That scattering would lower the lattice's part, above all where the spins are disordered. In our test at 300 K, MnF₂, MnO and MnTe, and NiO and Fe₂O₃ with a U, came out at 0.7 to 1.4 times their measured conductivities, but Cr₂O₃ at 3.4 times.", "Wavevectors q are in the reciprocal axes of the conventional cell.", "The remaining notes are on the crystal's structure and ground state.", "r²SCAN can choose the wrong magnetic order, or give one to a crystal that really has none."], "caution": "Some of these results are doubtful; see the notes after them.", "values": {"conductivity_W_per_m_K": null}, "structure": {"cell": {"a": 11.539, "b": 4.99, "c": 7.439, "beta": 127}, "sites": [["Sr", "4i", 0.0669, 0, 0.2934], ["Ca", "4i", 0.3186, 0, 0.9399], ["Co", "4i", 0.3713, 0, 0.3739], ["N", "4i", 0.1915, 0, 0.1033], ["N", "4i", 0.4777, 0, 0.6769]], "relaxed_in": "r²SCAN", "starting_structure": "a calculated one, made by putting other elements into a structure from the Materials Project or the Crystallography Open Database and relaxing it with the learned potential PET-OMat"}, "ground_state": {"method": "r²SCAN", "program": "dft", "energy_above_hull_meV_per_atom": 42, "magnetic_order": "antiferromagnetic"}, "notes_on_the_results": {"notes": ["The conductivity isn't settled, since in displacements as large as thermal motion's at 600 K the cubic forces are 30.2% of the harmonic ones, and we trust force constants of the lattice at rest only up to 30%. Its phonons' widths are on average 5.0% of their frequencies. The fitted force constants give no imaginary phonon.", "The solution itself came to 3.24 W/(m K), as a mean over directions. That and the figures below may be far off, and count as no values. In our tests, crystals that were too anharmonic mostly came out at 0.4 to 0.9 times their measured conductivities, but CuI at 4 times. The force constants were fitted to the forces in 70 randomly displaced supercells, with Born charges found by perturbation theory with PBEsol+U, on the crystal as relaxed in that, with a U of 3.32 eV on Co.", "By direction, the solution came to 2.45 W/(m K) along a, 3.40 along b and 2.74 along c, and its principal values are 2.21, 3.40 and 4.10. The lowest lies 21° from a.", "The heat capacity is 2.31 MJ/(m³ K). In displacements as large as classical thermal motion's, the cubic forces are 30% of the harmonic ones. The strongest bonds set that figure, which says little of a loosely held atom. Over all the modes, most of which carry little heat, the phonons' widths are on average 5.0% of their frequencies. Four-phonon collisions make 10% of the scattering of those that carry the heat.", "Half of the heat is carried by phonons below 60 cm⁻¹, and nine tenths below 136, in a spectrum that reaches 680 and whose widest gap runs from 431 to 545. Half is carried by free paths of over 15 nm, in modes that hold 1.3% of the heat capacity. Half is carried by phonons that are faster than 2.8 km/s, and half by those that live longer than 4.3 ps. These medians follow whichever modes still carry the heat, so more scattering can raise them.", "By frequency, in steps of 20 cm⁻¹ from zero, the shares of the heat are 11, 19, 21, 18, 12, 6, 5, 3, 1 and 1%, with 4% above 200. By branch, counted from the lowest at each wavevector, the first 6 carry 28, 30, 24, 3, 2 and 2%, and the other 24 together 11%.", "These are the 8 modes with the largest shares of the heat on this mesh of 770 wavevectors, each with its number of equivalent wavevectors, its frequency, speed and lifetime, and their joint share: branch 2 at q = (0, 1/11, 0), ×2, 16 cm⁻¹, 2.6 km/s, 120 ps, 3.1%; branch 1 at q = (1/5, 0, 0), ×2, 19 cm⁻¹, 2.7 km/s, 79 ps, 2.4%; branch 3 at q = (1/5, 1/11, 0), ×4, 49 cm⁻¹, 5.1 km/s, 12 ps, 2.2%; branch 3 at q = (0, 1/11, 1/7), ×4, 55 cm⁻¹, 5.3 km/s, 9.3 ps, 1.8%; branch 1 at q = (1/5, 0, −1/7), ×2, 18 cm⁻¹, 2.6 km/s, 62 ps, 1.7%; branch 3 at q = (0, 1/11, 0), ×2, 38 cm⁻¹, 6.1 km/s, 13 ps, 1.7%; branch 1 at q = (0, 1/11, 0), ×2, 15 cm⁻¹, 2.5 km/s, 73 ps, 1.6%; branch 3 at q = (1/5, 1/11, −1/7), ×4, 48 cm⁻¹, 5.5 km/s, 7.9 ps, 1.6%. The modes nearest Γ also stand for the longer waves that the mesh misses, so their shares, and those of the lowest frequencies, depend on the mesh.", "It would be 12% higher without four-phonon scattering, the same with one isotope of each element, and 2% lower by relaxation times, which treat every collision as resisting the flow. Tunnelling between modes gives 9% of it, or 0.28 W/(m K), which is left out of the shares of the heat above. Our own correction for the longest sound waves, which phono3py's mesh samples poorly, gives 11% of the conductivity. In grains of 100 nm, whose walls scatter every phonon, it is 2.57 W/(m K), or 79% as much. That includes 0.28 W/(m K) of tunnelling, which was calculated again with the walls' scattering added to the modes' widths. Of the heat in those grains, tunnelling aside, half is carried below 69 cm⁻¹ and nine tenths below 147, and the lowest three branches carry 77%. With tunnelling, the conductivity within such a grain is 1.94 W/(m K) along a, 2.60 along b and 2.27 along c. Tunnelling isn't calculated again for the mean values without four-phonon scattering and with one isotope of each element, but is held at 0.28 W/(m K).", "By the fitted force constants, the lowest optical mode at Γ is 98 cm⁻¹, moving the atoms mostly along b, with 52% of its kinetic energy on Sr, 34% on Co and 11% on N; and the lowest mode of the waves that double the cell, at q = (1, 0, 1/2), is 36 cm⁻¹, with 37% of its kinetic energy on Co, 30% on Ca, 17% on Sr and 15% on N. Under 40 cm⁻¹ the fit can be off by tens of cm⁻¹, and can hide a weak instability. A mode can be low because its atoms are heavy, so these shares needn't show which atom is held most loosely.", "At 600 K its phonons are strongly damped. Heat then also shifts their frequencies, which is left out, and can change the value by a third or more.", "A separate calculation of its harmonic spectrum, by frozen waves, found no imaginary mode at its own wavevectors.", "The remaining notes are on the crystal's structure and ground state.", "Without a U, the gap in r²SCAN of a compound with moments on an open d shell can be several times too narrow."]}, "run_times": {"this_property": ["Drawing of randomly displaced supercells: 2 s on 4 vCPUs (AMD EPYC).", "r²SCAN single point, 74 runs (spin-polarised): from 28 s (60 atoms, 2×2×2 k-mesh) to 2.3 min (100 atoms, 2×2×2 k-mesh) on 16 vCPUs, summing to 76 min.", "PBEsol+U single point, 4 runs (20 atoms, spin-polarised): from 7 s (18 k-points, light settings) to 15 s (32 k-points) on 4 vCPUs (AMD EPYC), summing to 46 s.", "PBEsol+U single point, 2 runs (20 atoms, spin-polarised): 11 s (120 k-points) and 16 s (128 k-points) on 16 vCPUs (AMD EPYC).", "PBEsol+U search for the lowest filling of the orbitals, 2 runs (20 atoms, 12 k-points, spin-polarised, light settings): 7 to 24 s each on 4 vCPUs (AMD EPYC).", "PBEsol+U relaxation (20 atoms, 60 k-points, spin-polarised, 8 steps): 22 s on 16 vCPUs (AMD EPYC).", "PBEsol+U single point with band energies, 3 runs (20 atoms, 120 k-points, spin-polarised): from 14 s (bands at 9 k-points) to 46 s (bands at 130 k-points) on 16 vCPUs, summing to 78 s.", "PBEsol+U DFPT permittivity and Born charges with their ground state (20 atoms, 120 k-points, further k-points of its own for the field's response, spin-polarised): 1.7 min on 16 vCPUs (AMD EPYC).", "phono3py and FourPhonon, phonon Boltzmann transport with three-phonon scattering and randomly sampled four-phonon processes, after a fit of force constants to given forces (10 atoms, 770 three-phonon q-points): 8.0 min on 16 vCPUs (AMD EPYC).", "Together these used 23 vCPU-hours."]}}